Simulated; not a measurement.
{"series": "Permittivity and gap: perovskite SrMO₃ with 1 Sr vacancy and 1 O vacancy in 8 formula units, in the lowest arrangement found, stress-free", "what_changes": "M", "about": "These values are gathered from the members' own records, and the series may have further members that aren't given here. A pair of members is compared in the methods that have both. The methods disagree on it if two put it in opposite orders, each by more than any stated margin, and it's otherwise too close to tell if one is within that margin. Signs are counted likewise. A percentage is null where the mean size is within the margin. Agreement between methods doesn't show that they're right.", "quantities": [{"quantity": "1000 over the mean static permittivity", "methods_and_checks": [{"for": ["Hf", "Zr"], "about": "DFT in VASP at 0 K, in small ordered cells, from structures that the learned potential PET-MAD proposed. Each functional has its own relaxations. A ferroelectric cell's permittivity is that of one frozen domain. So a dopant or strain that makes it more polar can lower it here, and yet raise it at room temperature, by bringing the Curie point nearer. No such permittivity has a check against measurements. Of the checks against measurements that bear on such cells, r²SCAN+rVV10 passed 2 and missed 1, as the members' records say. It missed the check of changes with doping and alloying. A doped cell is one arrangement in one shape of cell, either of which can decide the sign of a change."}, {"for": ["Ti"], "about": "DFT in VASP at 0 K, in small ordered cells, from structures that the learned potential PET-MAD proposed. Each functional has its own relaxations. A ferroelectric cell's permittivity is that of one frozen domain. So a dopant or strain that makes it more polar can lower it here, and yet raise it at room temperature, by bringing the Curie point nearer. No such permittivity has a check against measurements. Of the checks against measurements that bear on such cells, r²SCAN+rVV10 passed 2 and missed 3, as the members' records say. It missed the check of changes with doping and alloying. A doped cell is one arrangement in one shape of cell, either of which can decide the sign of a change. Undoped SrTiO₃ is slightly ferroelectric here in r²SCAN+rVV10 and PBEsol, but not in the LDA, so a change that undoes this can raise its permittivity. The real crystal isn't polar even when cold, because of its ions' quantum motion, which is left out here."}], "members": [{"member": "Hf", "note": "By formal charges, its ions' shifts give a polarisation in µC/cm² of 5.1 in r²SCAN+rVV10, 5.7 in PBEsol and 5.9 in the LDA.", "r²SCAN+rVV10": 40.4, "PBEsol": 38.3, "LDA": 41.9}, {"member": "Ti", "note": "By formal charges, its ions' shifts give a polarisation in µC/cm² of 14.3 in r²SCAN+rVV10, 16.2 in PBEsol and 13 in the LDA. Its own record lists a doubt.", "r²SCAN+rVV10": 7.9, "PBEsol": 7.4, "LDA": 6.2}, {"member": "Zr", "note": "By formal charges, its ions' shifts give a polarisation in µC/cm² of 6.5 in r²SCAN+rVV10, 7.1 in PBEsol and 7.1 in the LDA. Its own record lists a doubt.", "r²SCAN+rVV10": 34.2, "PBEsol": 32.0, "LDA": 35.9}], "agreement": {"margin": 0.5, "all methods": {"on_each_member's_sign": {"agree": 3, "disagree": 0}, "on_each_pair's_order": {"agree": 3, "disagree": 0}}, "PBEsol against r²SCAN+rVV10": {"on_each_member's_sign": {"agree": 3, "disagree": 0}, "on_each_pair's_order": {"agree": 3, "disagree": 0}, "mean_difference": -1.6, "mean_absolute_difference_as_percent_of_the_mean_size": 5.8, "mean_absolute_difference_in_changes_between_members_as_percent_of_their_mean_size": 5.2}, "LDA against r²SCAN+rVV10": {"on_each_member's_sign": {"agree": 3, "disagree": 0}, "on_each_pair's_order": {"agree": 3, "disagree": 0}, "mean_difference": 0.5, "mean_absolute_difference_as_percent_of_the_mean_size": 5.9, "mean_absolute_difference_in_changes_between_members_as_percent_of_their_mean_size": 10.5}}}, {"quantity": "the permittivity between fields of ±1 MV/cm along the most polarisable axis", "methods_and_checks": [{"for": ["Hf", "Zr"], "about": "DFT in VASP at 0 K, in small ordered cells, from structures that the learned potential PET-MAD proposed. Each functional has its own relaxations. For such cells it has no check against measurements. A doped cell is one arrangement in one shape of cell, either of which can decide the sign of a change."}, {"for": ["Ti"], "about": "DFT in VASP at 0 K, in small ordered cells, from structures that the learned potential PET-MAD proposed. Each functional has its own relaxations. Of the checks against measurements that bear on such cells, r²SCAN+rVV10 passed none and missed 1, as the members' records say. A doped cell is one arrangement in one shape of cell, either of which can decide the sign of a change."}], "members": [{"member": "Hf", "r²SCAN+rVV10": 24.2, "PBEsol": 26.6, "LDA": 24.4}, {"member": "Ti", "note": "The field switches it in r²SCAN+rVV10 and PBEsol. Its own record lists a doubt.", "r²SCAN+rVV10": 165.0, "PBEsol": 168.0, "LDA": 135.0}, {"member": "Zr", "note": "Its own record lists a doubt.", "r²SCAN+rVV10": 30.4, "PBEsol": 33.6, "LDA": 29.2}], "agreement": {"margin": 4.0, "all methods": {"on_each_member's_sign": {"agree": 3, "disagree": 0}, "on_each_pair's_order": {"agree": 3, "disagree": 0}}, "PBEsol against r²SCAN+rVV10": {"on_each_member's_sign": {"agree": 3, "disagree": 0}, "on_each_pair's_order": {"agree": 3, "disagree": 0}, "mean_difference": 2.87, "mean_absolute_difference_as_percent_of_the_mean_size": 3.9, "mean_absolute_difference_in_changes_between_members_as_percent_of_their_mean_size": 0.6}, "LDA against r²SCAN+rVV10": {"on_each_member's_sign": {"agree": 3, "disagree": 0}, "on_each_pair's_order": {"agree": 3, "disagree": 0}, "mean_difference": -10.3, "mean_absolute_difference_as_percent_of_the_mean_size": 14.3, "mean_absolute_difference_in_changes_between_members_as_percent_of_their_mean_size": 21.4}}}, {"quantity": "the gap, in eV", "methods_and_checks": ["DFT in VASP at 0 K, in small ordered cells, from structures that the learned potential PET-MAD proposed. Each functional has its own relaxations, but for the hybrids and any G₀W₀, which are on the r²SCAN+rVV10 structures. Of the checks against measurements that bear on such cells, HSE06 passed 1 and missed none, as the members' records say. A doped cell is one arrangement in one shape of cell, either of which can decide the sign of a change."], "members": [{"member": "Hf", "r²SCAN+rVV10": 3.21, "PBEsol": 3.0, "LDA": 2.94, "HSE06": 4.37, "dielectric-dependent hybrid": 4.97}, {"member": "Ti", "note": "Its own record lists a doubt.", "r²SCAN+rVV10": 2.39, "PBEsol": 1.99, "LDA": 1.92, "HSE06": 3.52, "dielectric-dependent hybrid": 3.52}, {"member": "Zr", "note": "Its own record lists a doubt.", "r²SCAN+rVV10": 3.28, "PBEsol": 3.12, "LDA": 3.03, "HSE06": 4.46, "dielectric-dependent hybrid": 4.97}], "agreement": {"margin": 0.02, "all methods": {"on_each_member's_sign": {"agree": 3, "disagree": 0}, "on_each_pair's_order": {"agree": 2, "disagree": 0, "too_close_to_tell": 1}}, "PBEsol against r²SCAN+rVV10": {"on_each_member's_sign": {"agree": 3, "disagree": 0}, "on_each_pair's_order": {"agree": 3, "disagree": 0}, "mean_difference": -0.257, "mean_absolute_difference_as_percent_of_the_mean_size": 8.7, "mean_absolute_difference_in_changes_between_members_as_percent_of_their_mean_size": 27.0}, "LDA against r²SCAN+rVV10": {"on_each_member's_sign": {"agree": 3, "disagree": 0}, "on_each_pair's_order": {"agree": 3, "disagree": 0}, "mean_difference": -0.33, "mean_absolute_difference_as_percent_of_the_mean_size": 11.1, "mean_absolute_difference_in_changes_between_members_as_percent_of_their_mean_size": 24.7}, "HSE06 against r²SCAN+rVV10": {"on_each_member's_sign": {"agree": 3, "disagree": 0}, "on_each_pair's_order": {"agree": 3, "disagree": 0}, "mean_difference": 1.16, "mean_absolute_difference_as_percent_of_the_mean_size": 39.1, "mean_absolute_difference_in_changes_between_members_as_percent_of_their_mean_size": 5.6}, "dielectric-dependent hybrid against r²SCAN+rVV10": {"on_each_member's_sign": {"agree": 3, "disagree": 0}, "on_each_pair's_order": {"agree": 2, "disagree": 0, "too_close_to_tell": 1}, "mean_difference": 1.53, "mean_absolute_difference_as_percent_of_the_mean_size": 51.6, "mean_absolute_difference_in_changes_between_members_as_percent_of_their_mean_size": 70.8}}}]}